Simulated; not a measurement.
{"formula": "Sc2Ti4O9", "space_group": "Cc", "property": "electric field gradients and quadrupole couplings", "method": {"name": "r²SCAN+U (U = 1.4 eV on Ti)", "program": "dft", "known_error": "In our tests on 74 crystals, none a known magnet or with a U, 83 quadrupole couplings lay typically 10% from the measured ones, but small ones can be far off, and in four salts with nearly degenerate d orbitals Fe's Mössbauer splittings were mostly 1.6 to 3 times too large."}, "notes": ["The gradients are for atoms at rest. Vzz is the tensor's principal value of largest size. A coupling is the size of eQVzz/h, for the isotope's tabulated quadrupole moment Q (Stone, IAEA, INDC(NDS)-0833, 2021). A site's number counts its element's sites in the structure's order.", "The gradients are those of the magnetic state, whose order, uneven filling of the orbitals or slight distortion can give a site a gradient or an asymmetry that the structure's symmetry forbids. Where it makes a site's atoms differ, the largest is given. An NQR line leaves out the hyperfine field of that order, which would split it.", "The remaining notes are on the crystal's structure and ground state.", "r²SCAN+U can choose the wrong magnetic order, or give one to a crystal that really has none.", "A U can give moments to a compound with one d electron that really has none, as it does the metal SrVO₃, and VO₂, whose ions really pair.", "With a U, an order of the d orbitals can distort a crystal far more than it really does."], "caution": "Some of these results are doubtful; see the notes after them.", "structure": {"cell": {"a": 9.053, "b": 5.235, "c": 14.09, "beta": 90.23}, "sites": [["Sc", "4a", 0, 0.0077, 0], ["Sc", "4a", 0.004, 0.0194, 0.2896], ["Ti", "4a", 0.174, 0.4944, 0.4586], ["Ti", "4a", 0.1755, 0.4867, 0.6618], ["Ti", "4a", 0.3366, 0.0157, 0.1276], ["Ti", "4a", 0.3434, 0.0079, 0.3306], ["O", "4a", 0.0013, 0.304, 0.8917], ["O", "4a", 0.0155, 0.3446, 0.5668], ["O", "4a", 0.1548, 0.1617, 0.3977], ["O", "4a", 0.1707, 0.2142, 0.0583], ["O", "4a", 0.1935, 0.1302, 0.7285], ["O", "4a", 0.3191, 0.3338, 0.5618], ["O", "4a", 0.3305, 0.3233, 0.2274], ["O", "4a", 0.3513, 0.342, 0.8951], ["O", "4a", 0.49, 0.1353, 0.7264]], "relaxed_in": "r²SCAN+U (U = 1.4 eV on Ti)", "starting_structure": "a calculated one from the Alexandria database"}, "values": {"sites": {"Sc1": {"Vzz_1e21_V_per_m2": 1.92, "asymmetry": 0.2, "Vzz_axis": "at 73° to its shortest bond (to O)", "isotope": "45Sc", "quadrupole_coupling_size_MHz": 10.2, "highest_NQR_line_MHz": 2.18}, "Sc2": {"Vzz_1e21_V_per_m2": 1.88, "asymmetry": 0.03, "Vzz_axis": "at 77° to its shortest bond (to O)", "isotope": "45Sc", "quadrupole_coupling_size_MHz": 10.0, "highest_NQR_line_MHz": 2.14}, "Ti1": {"Vzz_1e21_V_per_m2": 4.03, "asymmetry": 0.17, "isotope": "49Ti", "quadrupole_coupling_size_MHz": 24.1, "highest_NQR_line_MHz": 5.15}, "Ti2": {"Vzz_1e21_V_per_m2": 5.55, "asymmetry": 0.4, "isotope": "49Ti", "quadrupole_coupling_size_MHz": 33.1, "highest_NQR_line_MHz": 6.98}, "Ti3": {"Vzz_1e21_V_per_m2": 5.66, "asymmetry": 0.1, "isotope": "49Ti", "quadrupole_coupling_size_MHz": 33.8, "highest_NQR_line_MHz": 7.24}, "Ti4": {"Vzz_1e21_V_per_m2": 4.52, "asymmetry": 0.12, "isotope": "49Ti", "quadrupole_coupling_size_MHz": 27.0, "highest_NQR_line_MHz": 5.77}, "O1": {"Vzz_1e21_V_per_m2": -2.31, "asymmetry": 0.54, "isotope": "17O", "quadrupole_coupling_size_MHz": 1.43, "highest_NQR_line_MHz": 0.408}, "O2": {"Vzz_1e21_V_per_m2": -1.92, "asymmetry": 0.66, "isotope": "17O", "quadrupole_coupling_size_MHz": 1.19, "highest_NQR_line_MHz": 0.333}, "O3": {"Vzz_1e21_V_per_m2": -2.48, "asymmetry": 0.54, "isotope": "17O", "quadrupole_coupling_size_MHz": 1.54, "highest_NQR_line_MHz": 0.439}, "O4": {"Vzz_1e21_V_per_m2": 2.03, "asymmetry": 0.96, "isotope": "17O", "quadrupole_coupling_size_MHz": 1.26, "highest_NQR_line_MHz": 0.334}, "O5": {"Vzz_1e21_V_per_m2": 1.97, "asymmetry": 0.87, "isotope": "17O", "quadrupole_coupling_size_MHz": 1.22, "highest_NQR_line_MHz": 0.329}, "O6": {"Vzz_1e21_V_per_m2": -2.33, "asymmetry": 0.55, "isotope": "17O", "quadrupole_coupling_size_MHz": 1.44, "highest_NQR_line_MHz": 0.411}, "O7": {"Vzz_1e21_V_per_m2": -2.05, "asymmetry": 0.1, "isotope": "17O", "quadrupole_coupling_size_MHz": 1.27, "highest_NQR_line_MHz": 0.38}, "O8": {"Vzz_1e21_V_per_m2": -1.88, "asymmetry": 0.72, "isotope": "17O", "quadrupole_coupling_size_MHz": 1.16, "highest_NQR_line_MHz": 0.322}, "O9": {"Vzz_1e21_V_per_m2": -2.63, "asymmetry": 0.69, "isotope": "17O", "quadrupole_coupling_size_MHz": 1.63, "highest_NQR_line_MHz": 0.454}}}, "ground_state": {"method": "r²SCAN+U", "program": "dft", "energy_above_hull_meV_per_atom": 24, "magnetic_order": "antiferromagnetic"}, "notes_on_the_results": {"notes": ["Where the asymmetry is near 1, Vzz's sign and axis say little.", "The remaining notes are on the crystal's structure and ground state.", "The crystal's relaxation began in space group P-3c1 with 30 atoms in the primitive cell, and didn't keep that symmetry.", "The electrons with a U may settle in several states, and this is the lowest that a search found in this cell."]}, "run_times": {"this_property": ["r²SCAN+U single point with electric field gradients (60 atoms, 60 k-points, spin-polarised): 2.2 min on 16 vCPUs (AMD EPYC)."]}}